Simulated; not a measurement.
{"formula": "NaMnPaSe4", "space_group": "Imma", "property": "refractive index and optical absorption", "method": {"name": "r²SCAN+rVV10 by independent particles, moved to HSE06's gap, without excitons, local fields, phonons or spin–orbit coupling", "program": "dft", "known_error": "We have no test on magnets, and in our tests on 54 other crystals with direct gaps over 1.2 eV, it missed the refractive index measured below the gap by 3% on average."}, "notes": ["In a magnet one shift for all transitions is crude, and those within an ion's own shell, which colour many such crystals, are missing. If p, d or f levels of Pa form a band edge, spin–orbit coupling mixes them, which can brighten a weak or forbidden transition, though not one that parity forbids. r²SCAN+rVV10 misplaces the f levels of Pa, so the transitions from or to them are unreliable.", "The onsets share the error of HSE06's gap. In our tests on eight chalcogenides of divalent manganese, HSE06 missed the measured gap by 0.3 eV on average, and was about 1 eV too narrow in the one oxide.", "The remaining notes are on the crystal's structure and ground state.", "Few compounds of Pa have been made, so a missing competing phase is likelier than usual.", "Without a U, the gap in r²SCAN+rVV10 of a compound with moments on an open d shell can be several times too narrow.", "With spin–orbit coupling a gap in r²SCAN+rVV10 is usually too narrow, so it needn't be nearer the real one than the gap without.", "r²SCAN+rVV10 can choose the wrong magnetic order, or give one to a crystal that really has none."], "caution": "Some of these results are doubtful; see the notes after them.", "values": {"refractive_index_at_long_wavelengths": 2.61, "electronic_permittivity": 6.83, "refractive_index_at_589_nm": 3.25, "refractive_index_at_589_nm_by_polarisation": {"along a": 3.18, "along b": 3.39, "along c": 3.17}, "birefringence_at_long_wavelengths": 0.227, "birefringence_at_589_nm": 0.217, "abbe_number": null, "onset_of_direct_absorption_at_1_per_μm_eV": 2.05, "onset_above_band_gap_eV": 0.05, "onset_of_direct_absorption_at_10_per_μm_eV": 2.22, "direct_absorption_at_589_nm_per_μm": 2.1, "efficiency_of_an_ideal_solar_cell_0.5_μm_thick_by_direct_absorption_percent": 21.3}, "structure": {"cell": {"a": 8.16, "b": 8.861, "c": 10.106}, "sites": [["Na", "4e", 0, 0.25, 0.6801], ["Mn", "4c", 0.25, 0.25, 0.25], ["Pa", "4a", 0, 0, 0], ["Se", "8h", 0, 0.0539, 0.2646], ["Se", "8i", 0.2156, 0.25, 0.9796]], "relaxed_in": "r²SCAN+rVV10", "starting_structure": "a calculated one from the Alexandria database"}, "ground_state": {"method": "r²SCAN+rVV10", "program": "dft", "energy_above_hull_meV_per_atom": 50, "magnetic_order": "antiferromagnetic"}, "notes_on_the_results": {"notes": ["Every transition is moved up by 0.99 eV, which makes the least direct gap 2.01 eV, as in HSE06. That is also its band gap.", "The transition across r²SCAN+rVV10's least direct gap is forbidden or nearly so: its Kane energy 2|p|²/m is under 0.01 eV. The first transition at that point whose mean Kane energy is 1 eV or more lies 1.94 eV higher.", "The polarisations' onsets lie close together: their spread, from where one reaches 1 per μm to where all do, is 0.04 eV.", "Up to 9 eV, the mean ε₂, smoothed by 0.1 eV, has peaks of 4.3 at 2.4 eV, 8.0 at 4.6 eV, 6.8 at 6.2 eV and 6.2 at 8.0 eV.", "Light of 589 nm lies above the direct gap, so the index there is the real part of a complex one, which we haven't tested and which can change fast with the wavelength. The mean index doesn't rise from 656 nm to 486, where it is 2.95 and 2.84, so it has no Abbe number.", "Sunlight (AM1.5G) offers 14.5 mA/cm² above the band gap of 2.01 eV, of which a film 500 nm thick on a mirror, with no reflection at its front, absorbs 13.6. With only the radiative loss of a perfect absorber with that gap, a film's efficiency would be 21.3%.", "Spin–orbit coupling, which is left out, narrows the band gap by an estimated 0.23 eV, and may move the onsets by as much. The absorption at 589 nm could then be much stronger.", "The remaining notes are on the crystal's structure and ground state.", "The ground state's band edges weren't searched for again with spin–orbit coupling, so its gap with that may be too wide."]}, "run_times": {"this_property": ["HSE06 single point with band energies (28 atoms, 12 k-points, bands at 7 k-points, spin-polarised): 7.8 min on 32 vCPUs (AMD EPYC).", "r²SCAN+rVV10 single point with independent-particle optics, 2 runs (28 atoms, 54 k-points, spin-polarised): 73 s (1 k-point for the optics, 110 empty bands) and 20 min (200 empty bands, k·p interpolation between the k-points) on 16 vCPUs (AMD EPYC).", "Together these used 9.7 vCPU-hours."]}}